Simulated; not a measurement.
{"formula": "Ag2PbAuBr8", "space_group": "P2/m", "property": "magnetic ground state among collinear orders", "method": {"name": "r²SCAN+rVV10", "program": "dft", "known_error": "On oxides and halides that come out as metals without a U in our tests, it told rightly whether a magnet has a net moment or is an antiferromagnet in 25 of 44, and gave moments to 32 of 38 that have no magnetic order. Its competing phases and elements may have used any of our builds. Put on one zero, their energies agreed within 0.13 meV per atom in nine of ten, but about one magnetic run in fifty ended in another state."}, "notes": ["The moments are spins alone, and a site's is that within a sphere whose radius is about 0.4 of its atom's shortest bond.", "A label such as Br1 counts that element's sites, in the structure's order.", "The values with spin–orbit coupling rest on a further run, with no atom moved and the spins started along c. All the others leave it out.", "The polarisation is averaged over about 0.1 eV.", "Without a U, r²SCAN+rVV10 can turn an insulating oxide or halide with moments into a metal.", "r²SCAN+rVV10 can give a metal moments that are too large, or that the real one lacks, and can choose the wrong order."], "caution": "Some of these results are doubtful; see the notes after them.", "structure": {"cell": {"a": 6.309, "b": 8.08, "c": 7.151, "beta": 89.95}, "sites": [["Ag", "2i", 0, 0.2596, 0], ["Pb", "1g", 0.5, 0, 0.5], ["Au", "1h", 0.5, 0.5, 0.5], ["Br", "2m", 0.2055, 0, 0.1622], ["Br", "2n", 0.2355, 0.5, 0.1415], ["Br", "4o", 0.2591, 0.2901, 0.6463]], "relaxed_in": "r²SCAN+rVV10", "starting_structure": "a calculated one from the Alexandria database"}, "values": {"magnetic_order": "ferromagnetic", "kind_of_order_is_decided_in_this_method": false, "net_moment_μB_per_formula_unit": 1.18, "magnetisation_T": 0.038, "site_moments_μB": {"Ag": 0.16, "Au": 0.08, "Br1": 0.1, "Br2": 0.19}, "spin_polarisation_at_fermi_level_percent": 0, "with_spin_orbit": {"sizes_of_spin_moments_μB": {"Ag": 0.16, "Br": {"from": 0.02, "to": 0.19}}, "net_spin_moment_μB_per_formula_unit": 1.21}, "without_it_on_the_same_k_points": {"sizes_of_spin_moments_μB": {"Ag": 0.16, "Br": {"from": 0.02, "to": 0.2}}, "net_spin_moment_μB_per_formula_unit": 1.26}, "list_of_orders": [{"order": "parallel spins (0.1 μB on Ag)", "energy_meV_per_magnetic_atom": 0}, {"order": "spins opposed in all of the Br2–Br2 pairs at 3.90 Å", "energy_meV_per_magnetic_atom": 1.0}, {"order": "no moments", "energy_meV_per_magnetic_atom": 10.4}]}, "ground_state": {"method": "r²SCAN+rVV10", "program": "dft", "energy_above_hull_meV_per_atom": 82}, "notes_on_the_results": {"notes": ["By their coarse meshes of k-points, the list's energies can be several meV off.", "The crystal's strongest bonds, judged by their lengths, formed layers before its relaxation, and now form a three-dimensional network.", "The magnetic order is undecided, since the lowest states are too close to rank with confidence. One of them has opposed spins and no net moment, and the values are for another.", "This is the lowest state found from 15 collinear starts. The list's distances and energies, per Ag, are from rougher runs with fewer k-points, on the structure relaxed from parallel spins. With the full k-points, and relaxed only where that promised a gain, the best other state lies 0.8 meV per Ag higher."]}}